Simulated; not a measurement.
{"formula": "Y4Rh2Ag", "space_group": "R-3m", "property": "optical response and colour of a metal", "method": {"name": "r²SCAN", "program": "dft", "known_error": "In our tests on 21 metals, its reflectance near 633 nm missed the measured one by 4 percentage points in the median, but by 19 to 28 in copper, TiN and AuAl₂, and in an earlier test by 38 in VN."}, "notes": ["The spectrum is that of independent particles, without local fields or spin–orbit coupling. The free electrons' damping isn't calculated, but taken as 0.1 eV. The transitions between bands are smeared by 0.1 eV, and their lifetimes, which would smooth peaks and dips, are left out.", "A reflectance is a flat surface's at normal incidence, and the colour is that of its mirror reflection in daylight. They and ε are means over polarisations. The film is free-standing and has that mean ε, and the sunlight is AM1.5G. The sphere is far smaller than the wavelength, and a value for a range is a mean over photon energy.", "The lowest plasmon is taken as the first energy at which ε₁ rises through zero with an ε₂ under 2, or under 5 if that zero is sharp. The strongest peak of energy loss can lie far higher. Over 8 eV ε₁ often grazes zero, so the plasmon can be many eV wide, and another zero could have counted. Its energy hasn't been tested against measurement."], "structure": {"cell": {"a": 4.904, "c": 23.726}, "sites": [["Y", "6c", 0, 0, 0.1286], ["Y", "6c", 0, 0, 0.3792], ["Rh", "6c", 0, 0, 0.2512], ["Ag", "3a", 0, 0, 0]], "relaxed_in": "r²SCAN", "starting_structure": "a calculated one from the Alexandria database"}, "values": {"unscreened_plasma_energy_of_free_electrons_eV": 4.13, "least_unscreened_plasma_energy_over_polarisations_eV": 3.97, "polarisation_of_plasmon_and_onset": "none, as they are those of the mean ε", "lowest_plasmon_eV": 11.26, "interband_onset_eV": null, "reflectance_percent": {"450 nm": 39, "550 nm": 42, "633 nm": 56, "650 nm": 58}, "permittivity_at_633_nm": {"ε1": -5.1, "ε2": 12}, "interband_ε2": {"0.5 eV": 45, "0.75 eV": 29, "1 eV": 23, "1.25 eV": 20, "1.5 eV": 18, "2 eV": 11, "3 eV": 10, "5 eV": 8.4}, "plasmonic_quality_−ε1/ε2_at_633_nm": 0.42, "colour_CIELAB": {"L*": 73, "a*": 7, "b*": 7, "C*": 10}, "sunlight_absorbed_by_an_opaque_piece_percent": 45, "daylight_through_a_10_nm_film_percent": 40, "width_of_hyperbolic_range_eV": 0.0, "absorption_of_a_small_sphere_in_water_um2_per_um3": {"400 to 700 nm": 22, "700 to 1350 nm": 7.0}, "mean_interband_ε2_from_800_to_2500_nm": 25}, "ground_state": {"method": "r²SCAN", "program": "dft", "energy_above_hull_meV_per_atom": 52, "magnetic_order": "none"}, "notes_on_the_results": {"notes": ["The free electrons' plasma energy is 4.13 eV (4.2 across c and 4.0 along c). The mean ε₁ first rises through zero at 2.27 eV, but with an ε₂ of 9.6 that is too damped to count as a plasmon. The lowest zero that is sharp, or has little loss, is the plasmon at 11.26 eV.", "Up to 8 eV, the mean ε₂ of the transitions between bands has a local peak of 8.9 at 4.8 eV. It is already over 1 at 0.3 eV, the lowest energy that is looked at, so no onset is given. A clear window, in which it stays under 1 just above the plasmon, is looked for only where the plasmon lies under 5 eV.", "The absorption of a small sphere of it in water has no strong, clear peak between 0.5 and 5 eV, but rises to 55 μm² per μm³ by 5 eV. The sphere's plasmon needs ε₁ near −3.5 and a small ε₂.", "From 2.26 eV to 2.73 eV, ε₁ is negative for one polarisation and positive for another, and that is the widest of several such stretches. But to count as hyperbolic it has to be larger in size than ε₂ in both, and no such range is 0.05 eV wide. Within that stretch it comes nearest at 2.52 eV, where ε is 1.1 + 9.9i across c and −0.53 + 9.7i along c."]}, "run_times": {"this_property": ["r²SCAN single point with independent-particle optics (7 atoms, 392 k-points, 128 bands, k·p interpolation between the k-points): 70 s on 4 vCPUs (AMD EPYC)."]}}